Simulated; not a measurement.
{"formula": "Y2AuIn", "space_group": "P4/mmm", "property": "surface energy and work function", "of": {"face": "(0 0 1)", "terminations": ["Y, with Au at 1.77 Å beneath it as cut", "In, with Y at 2.06 Å beneath it as cut"]}, "method": {"name": "r²SCAN on a slab", "program": "dft", "known_error": "In our r²SCAN tests, work functions were 0.2 eV too low on average and up to 0.7 (37 faces of 16 crystals), and five elements' mean surface energies within 21% of measurement; compounds' are untested."}, "notes": ["The surface stress is rough: in our test on one face of a metal, it went from 0.8 to 1.9 N/m with the mesh and the thickness.", "The cut breaks 30.7 Y–In (3.28 Å) bonds per nm², for the two new faces together.", "The slab's two sides differ, so its energy and stress are their means, and any pair of numbers is in the order of the terminations.", "The slab is bare and stoichiometric. A learned potential (PET-OMat) chose its cut and starting positions, from which r²SCAN relaxed it, with its middle held. A reconstruction may have been missed, and no other thickness was tried.", "The values leave out spin–orbit coupling."], "values": {"mean_surface_energy_J_per_m2": 1.31, "work_function_eV": [3.31, 3.96], "mean_tensile_surface_stress_averaged_over_directions_N_per_m": 0.6, "outer_atoms_move_out_from_slab_middle_A": [{"Y": -0.09}, {"In": -0.1}]}, "structure": {"cell": {"a": 3.608, "c": 7.646}, "sites": [["Y", "2g", 0, 0, 0.231], ["Au", "1c", 0.5, 0.5, 0], ["In", "1d", 0.5, 0.5, 0.5]], "relaxed_in": "r²SCAN", "starting_structure": "a calculated one from the Alexandria database", "slab": {"atoms": 8, "thickness_A": 15.3, "surface_cell": {"a": 3.61, "b": 3.61, "gamma": 90.0}}}, "ground_state": {"method": "r²SCAN", "program": "dft", "energy_above_hull_meV_per_atom": 27, "magnetic_order": "none"}, "run_times": {"this_property": ["The learned potential PET-OMat, first guess at the structure, which DFT may not use (4 atoms): 12 s on 4 vCPUs (AMD EPYC).", "The learned potential PET-OMat, screening and relaxations of candidate slabs, 3 runs (at most 112 atoms): from 24 s (1 face) to 3.2 min (14 faces) on 16 vCPUs (AMD EPYC), summing to 4.5 min.", "r²SCAN relaxation in a fixed cell, 3 runs (cell with vacuum): from 29 s (16 atoms, 50 k-points, 4 steps) to 94 s (32 atoms, 30 k-points, 6 steps) on 16 vCPUs (Intel Xeon), summing to 3.4 min.", "r²SCAN relaxation in a fixed cell (8 atoms, 100 k-points, cell with vacuum, 4 steps): 31 s on 4 vCPUs (Intel Xeon).", "r²SCAN single point, 3 runs (cell with vacuum): from 43 s (16 atoms, 120 k-points) to 3.0 min (32 atoms, 60 k-points) on 16 vCPUs, summing to 4.4 min.", "r²SCAN single point, 5 runs: from 20 s (4 atoms, 2,025 k-points) to 54 s (4 atoms, 2,250 k-points) on 4 vCPUs (Intel Xeon), summing to 3.4 min.", "Together these used 3.6 vCPU-hours.", "These runs were for 4 cuts of its faces together."]}}